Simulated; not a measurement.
{"formula": "Tl2GaF5", "space_group": "Cmcm", "property": "spin–orbit splittings at the band edges", "method": {"name": "r²SCAN with spin–orbit coupling", "program": "dft", "known_error": "In our tests on 11 semiconductors with no atom heavier than tellurium, r²SCAN's split-off energies were typically 5% under the measured ones (in Carrier and Wei, arXiv:cond-mat/0403409), while its gaps are usually too narrow, and its spin splittings have had only one test against measurement (Sakano et al., arXiv:1205.3005)."}, "notes": ["The bands, and so the gap, were made self-consistent with spin–orbit coupling, with no atom moved.", "The crystal has an inversion, which with time reversal keeps every level twofold, so no band's spins are split.", "Coordinates of k are in the reciprocal axes of the conventional cell.", "The remaining notes are on the crystal's structure and ground state.", "Without spin–orbit coupling, the gap in r²SCAN of a halide of Tl or Pb is typically about 10% too narrow.", "With spin–orbit coupling a gap in r²SCAN is usually too narrow, so it needn't be nearer the real one than the gap without."], "values": {"r²SCAN_gap_without_the_coupling_eV": 4.5, "r²SCAN_gap_with_the_coupling_eV": 4.34, "valence_top_at": "Γ", "conduction_bottom_at": "zone-boundary point k = (1, 0, 0)", "valence_spin_splitting_meV": 0, "valence_spin_splitting_coefficient_α_eV_Å": 0, "conduction_spin_splitting_meV": 0, "conduction_spin_splitting_coefficient_α_eV_Å": 0}, "structure": {"cell": {"a": 8.872, "b": 8.804, "c": 7.735}, "sites": [["Tl", "8g", 0.2491, 0.2603, 0.25], ["Ga", "4a", 0, 0, 0], ["F", "4c", 0, 0.0317, 0.25], ["F", "8e", 0.211, 0, 0], ["F", "8f", 0, 0.2106, 0.5332]], "relaxed_in": "r²SCAN", "starting_structure": "a guess, made by putting other elements into another crystal's structure, and relaxing or resizing it with learned potentials"}, "ground_state": {"method": "r²SCAN", "program": "dft", "energy_above_hull_meV_per_atom": 12, "magnetic_order": "none"}, "notes_on_the_results": {"notes": ["Without the coupling, neither edge is a threefold level that lies clear of the other bands, so no split-off energy is given."]}, "run_times": {"this_property": ["r²SCAN+SOC single point with band energies (16 atoms, 32 k-points, with a search for the band edges over many further k-points): 18 s on 16 vCPUs (Intel Xeon)."]}}